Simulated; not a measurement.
{"formula": "EuZnGeS4", "space_group": "Fddd", "property": "relaxed structure and ground state", "method": {"name": "r²SCAN+D3", "program": "dft", "in_general": "The crystal is relaxed with density functional theory in a plane-wave PAW code, using r²SCAN+D3, with spin. That is r²SCAN, a meta-GGA functional, with the D3(BJ) correction for dispersion forces. DFT starts from a learned potential's guess (PET-MAD or PET-OMat) where that lies near the starting structure, and from the starting structure too where the guess goes far. A few collinear magnetic orders are tried wherever a moment survives, and the relaxation keeps the starting symmetry unless such an order lowers it. All this is at 0 K, for perfectly ordered crystals, without zero-point energy, spin–orbit coupling or a Hubbard U. D3 adds an attraction between pairs of atoms, whose strength goes by their elements and their numbers of neighbours. It is used with Becke–Johnson damping and without its three-body term. D4 has one, but its pair terms differ too, since they depend on charges and have other fitted numbers. In the binding between layers, chains or molecules, that difference outweighed the triples in about half of 38 crystals that we compared. For some elements the pairs' strength can change abruptly with the number of neighbours, which put steps of up to 75 meV per atom in the energies of their measured crystals as we scaled the cells. Such steps turned up with Cr, Mn, Fe, Co, Ni, Ge, Mo, Tc, Ru, Pd, In, Sn, W, Re, Tl and Pb, though seldom with some of them.", "caveats": ["r²SCAN can make the volume of a compound of divalent Eu 5% too small. It also binds trivalent Eu too weakly, by about 0.6 eV for each Eu atom beyond its usual error, in our test against measurement.", "The ground state's runs didn't search the filling of the open d or f shell, so a state of lower energy, perhaps with a gap, may have been missed.", "Its measured Zn–S and Ge–S bonds are about equally long, so Zn and Ge are probably mixed in the real crystal. Here they are ordered."]}, "notes": ["r²SCAN can make the volume of a compound of divalent Eu 5% too small. It also binds trivalent Eu too weakly, by about 0.6 eV for each Eu atom beyond its usual error, in our test against measurement.", "The dispersion term of r²SCAN+D3 can change abruptly with an atom's number of neighbours. As we scaled measured crystals' cells, this put steps of up to 5 meV per atom in the energies of some with Ge. We didn't check this crystal or its elements' references for such a step. One could make its cell and energy wrong."], "caution": "Some of these results are doubtful; see the notes after them.", "values": {"volume_Å3_per_atom": 22.27, "density_g_per_cm3": 4.45, "formation_energy_eV_per_atom": -1.137, "band_gap_eV": 0.0, "magnetic_order": "ferrimagnetic", "net_spin_moment_μB_per_formula_unit": 3.52, "largest_atomic_spin_moment_μB": 6.81}, "structure": {"origin_choice": 2, "cell": {"a": 12.118, "b": 20.27, "c": 20.307}, "sites": [["Eu", "8a", 0.125, 0.125, 0.125], ["Eu", "8b", 0.125, 0.125, 0.625], ["Eu", "16g", 0.125, 0.125, 0.37], ["Zn", "32h", 0.0866, 0.2964, 0.2464], ["Ge", "32h", 0.1309, 0.2594, 0.7529], ["S", "32h", 0.0088, -0.0014, 0.9106], ["S", "32h", 0.0058, 0.2506, 0.6675], ["S", "32h", 0.0073, 0.3436, 0.4999], ["S", "32h", 0.0167, 0.0806, 0.751]], "relaxed_in": "r²SCAN+D3", "starting_structure": "a measured one from the Crystallography Open Database", "before_relaxation": {"space_group": "Fddd", "origin_choice": 2, "cell": {"a": 12.234, "b": 20.398, "c": 20.682}, "sites": [["Eu", "8a", 0.125, 0.125, 0.125], ["Eu", "8b", 0.125, 0.125, 0.625], ["Eu", "16g", 0.125, 0.125, 0.3732], ["Zn", "32h", 0.0862, 0.3041, 0.2498], ["Ge", "32h", 0.1241, 0.2625, 0.7505], ["S", "32h", 0.0007, 0, 0.9167], ["S", "32h", 0.0013, 0.2503, 0.667], ["S", "32h", 0.0044, 0.345, 0.4991], ["S", "32h", 0.0149, 0.0794, 0.7512]]}}, "measured": ["Measured at 296 K: a = 12.234 Å, b = 20.398 Å and c = 20.682 Å (Chi et al., RSC Advances, 2017; COD 7227463). The relaxed volume is 3.4% smaller. In the measured cell, the relaxed fractional coordinates put every atom within 0.18 Å of its measured place. One Zn atom's 4 nearest S in the measured crystal lie at a mean of 2.28 Å, and in the relaxed one the same atoms lie at a mean of 2.33 Å. Either the calculation or the measurement may be at fault, since published coordinates are often much less sure than the cell."], "notes_on_the_results": {"notes": ["Relaxed EuZnGeS₄: space group Fddd, 56 atoms in the primitive cell, 22.27 Å³ per atom, 4.45 g/cm³", "Neighbours: Eu1 has 8 S at 3.07 Å. Eu2 and Eu3 have 8 S at 2.99 to 3.13 Å. Zn has 4 S at 2.29 to 2.43 Å [ZnS₄, with angles of 96 to 128°]. Ge has 4 S at 2.18 to 2.32 Å [GeS₄ tetrahedron, angles 93 to 122°]. S1 has 2 Zn at 2.30 and 2.31 Å (76° apart) and 2 Eu at 2.99 and 3.07 Å. S2 has 2 Ge at 2.31 and 2.32 Å (87° apart) and 2 Eu at 3.05 and 3.13 Å. S3 and S4 have 1 Ge at 2.18 to 2.21 Å, 1 Zn at 2.29 to 2.43 Å (Ge–S–Zn 107 to 118°) and 2 Eu at 2.99 to 3.07 Å. The shortest Zn–Zn distance is 2.82 Å, Ge–Ge 3.20 Å, Zn–Ge 3.61 Å, Eu–Ge 3.75 Å and Eu–Zn 3.83 Å.", "DFT ends in this structure both from the starting structure and from a learned potential's guess.", "Formation energy: −1.137 eV per atom, from distorted bcc Eu (space group Cmme, antiferromagnetic in r²SCAN+D3), hcp Zn (space group P6_3/mmc), Ge (space group Fd-3m) and orthorhombic S₈ (space group Fddd).", "Magnetism: undecided, since the lowest states are too close to rank with confidence. One has opposed spins and no net moment, and the results here are for another, which is ferrimagnetic, with a net moment of 3.52 μB per formula unit (μ₀M = 0.263 T). Spins are opposed in all of the Eu1–Eu3 pairs at 4.97 Å and in none of the Eu2–Eu3 pairs at 5.18 Å. The pairs that S bridges at over 140° are Eu–S–Eu at 5.91 Å (146 to 154°), half opposed. The moments within atomic spheres, whose radii are about 0.4 of each atom's shortest bond and so grow with it, are Eu1 −6.75, Eu2 6.81, Eu3 6.77 μB.", "This is the lowest state found from 46 collinear starts. On the structure relaxed from parallel spins, rougher runs with fewer k-points give the states these energies in meV per Eu, by the share of pairs that are opposed: all of Eu1–Eu3 at 4.97 Å, none of Eu2–Eu3 at 5.18 Å, half of Eu1–Eu3 at 5.91 Å, half of Eu2–Eu3 at 5.91 Å and none of Eu1–Eu2 at 6.06 Å, −1.5; this order (all of Eu1–Eu3 at 4.97 Å, none of Eu2–Eu3 at 5.18 Å, all of Eu1–Eu3 at 5.91 Å, none of Eu2–Eu3 at 5.91 Å and all of Eu1–Eu2 at 6.06 Å), −1.4; none of Eu1–Eu3 at 4.97 Å, none of Eu2–Eu3 at 5.18 Å, half of Eu1–Eu3 at 5.91 Å, half of Eu2–Eu3 at 5.91 Å and all of Eu1–Eu2 at 6.06 Å, −1.4; all of Eu1–Eu3 at 4.97 Å, all of Eu2–Eu3 at 5.18 Å, all of Eu1–Eu3 at 5.91 Å, all of Eu2–Eu3 at 5.91 Å and none of Eu1–Eu2 at 6.06 Å, −1.3; parallel, 0. With the full k-points, and relaxed only where that promised a gain, this state lies 1.5 meV per Eu below parallel spins. Relaxing this order promised next to no gain, so its structure is the one to which the parallel start relaxed. The list leaves out further states, from −1.4 up.", "Band gap (r²SCAN+D3): none, or under 0.05 eV, as the valence and conduction bands touch or nearly do. The density of states at the Fermi level, averaged over about 0.1 eV, is 0.46 per eV per atom. Its spin polarisation is 19%, in favour of the majority spin. But r²SCAN puts europium's filled 4f states too high, which often closes a gap, and makes what is said of the two spins unreliable. The electrons here nearly fill whole bands, so the real crystal may well be a semiconductor."], "on_the_method": {"caveats": ["The density of states at the Fermi level, averaged over about 0.1 eV, is 0.46 per eV per atom. Its spin polarisation is 19%, in favour of the majority spin. But r²SCAN puts europium's filled 4f states too high, which often closes a gap, and makes what is said of the two spins unreliable."]}}, "run_times": {"this_calculation": ["The learned potential PET-OMat, first guess at the structure, which DFT may not use (56 atoms): 8 s on 4 vCPUs (Intel Xeon).", "r²SCAN+D3 single point, 49 runs (spin-polarised): from 33 s (56 atoms, 3×3×3 k-mesh, light settings) to 5.3 min (112 atoms, 36 k-points) on 16 vCPUs, summing to 76 min.", "r²SCAN+D3 relaxation, 2 runs (56 atoms, spin-polarised): 72 s (16 k-points, 5 steps) and 1.9 min (32 k-points, 6 steps) on 16 vCPUs (AMD EPYC).", "r²SCAN+D3 single point, with its SCF unconverged, 3 runs (56 atoms, 3×3×3 k-mesh, spin-polarised, light settings): 18 to 49 min each on 16 vCPUs (AMD EPYC), summing to 94 min.", "r²SCAN+D3 single point, 2 runs (56 atoms, 3×3×3 k-mesh, spin-polarised, light settings): 20 to 60 min each on 32 vCPUs.", "r²SCAN+D3 single point, 3 runs (56 atoms, 3×3×3 k-mesh, spin-polarised, light settings): 33 min to 2.9 h each on 16 vCPUs, summing to 4.5 h.", "r²SCAN+D3 single point with band energies (56 atoms, 72 k-points, bands at 46 k-points, spin-polarised): 2.5 min on 16 vCPUs (AMD EPYC).", "s-dftd3, D3 dispersion energies at several volumes (56 atoms): 1 s on 4 vCPUs (Intel Xeon).", "Together these used 162 vCPU-hours."]}}